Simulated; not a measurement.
{"formula": "Hf4C2SbAs", "space_group": "P-6m2", "property": "relaxed structure and formation energy", "method": {"name": "r²SCAN", "program": "dft", "known_error": "On compounds other than oxides and halides in our tests, it missed measured formation enthalpies by 0.06 eV per atom and volumes by 1.6% on average. Its competing phases and elements may have used any of our builds. Put on one zero, their energies agreed within 0.13 meV per atom in nine of ten, but about one magnetic run in fifty ended in another state."}, "notes": ["A learned potential took the relaxation's first steps, and DFT finished it. No distortion of lower symmetry was looked for, except any that an order of spins or orbitals brings, so the crystal may be unstable against one.", "The values with spin–orbit coupling rest on a further run, with no atom moved. All the others leave it out.", "The hull is built from a list of measured and predicted phases of these elements, in the same method. Most of those were relaxed by a learned potential and then loosely by DFT, which in a few left the potential's cell as it was.", "In our tests the cohesive energies of 22 transition metals missed by 0.4 eV per atom on average, and a compound carries its elements' errors in proportion.", "The states at the Fermi level are averaged over about 0.1 eV.", "A label such as Hf1 counts that element's sites, in the structure's order.", "Our list of phases has no other structure of this formula, so none was compared."], "values": {"formation_energy_eV_per_atom": -0.965, "energy_above_hull_meV_per_atom": 38, "cohesive_energy_eV_per_atom": 6.73, "band_gap_eV": 0.0, "states_at_fermi_level_per_eV_per_atom": 0.55, "unenhanced_sommerfeld_coefficient_mJ_per_K2_per_mol_of_atoms": 1.3, "density_g_per_cm3": 11.71, "volume_Å3_per_atom": 16.56, "magnetic_order": "none", "formation_energy_with_spin_orbit_eV_per_atom": -0.965, "band_gap_with_spin_orbit_eV": 0.0, "states_at_fermi_level_with_spin_orbit_per_eV_per_atom": 0.56, "dimensions_of_bonding": 3, "is_polar": false, "nearest_neighbours_Å": {"Hf–C": 2.31, "Hf–As": 2.72, "Hf–Sb": 2.99}, "neighbours": {"Hf1": "3 C at 2.33 Å, 3 As at 2.72 Å and 10 Hf (3 at 3.13, 6 at 3.42 and 1 at 3.72 Å) [HfC₃As₃ octahedron, angles 78 to 95°]", "Hf2": "3 C at 2.31 Å, 3 Sb at 2.99 Å and 9 Hf (3 at 3.13 and 6 at 3.42 Å)", "C": "6 Hf (3 at 2.31 and 3 at 2.33 Å)", "Sb": "6 Hf at 2.99 Å and 6 Sb at 3.42 Å [distorted anticuboctahedron]", "As": "6 Hf at 2.72 Å"}, "lowest_mixture_of_other_formulas": [{"formula": "HfC", "space_group": "Fm-3m", "share_of_atoms": 0.5, "formation_energy_eV_per_atom": -1.086, "structure_is_from": "the Materials Project"}, {"formula": "Hf2SbAs", "space_group": "P6_3/mmc", "share_of_atoms": 0.5, "formation_energy_eV_per_atom": -0.921, "structure_is_by_analogy": true}], "energy_above_that_mixture_meV_per_atom": 38}, "structure": {"cell": {"a": 3.423, "c": 13.058}, "sites": [["Hf", "2g", 0, 0, 0.3574], ["Hf", "2h", "1/3", "2/3", 0.1714], ["C", "2i", "2/3", "1/3", 0.2631], ["Sb", "1a", 0, 0, 0], ["As", "1d", "1/3", "2/3", 0.5]], "relaxed_in": "r²SCAN", "before_relaxation": {"source": "a calculated one from the Open Quantum Materials Database", "space_group": "P-6m2", "cell": {"a": 3.408, "c": 13.264}, "sites": [["Hf", "2g", 0, 0, 0.3556], ["Hf", "2h", "1/3", "2/3", 0.1725], ["C", "2i", "2/3", "1/3", 0.2629], ["Sb", "1a", 0, 0, 0], ["As", "1d", "1/3", "2/3", 0.5]]}}, "notes_on_the_results": {"notes": ["Through its 3 C and 3 As, Hf1 shares a face with 1 Hf, edges with 9 Hf, and corners with 9 Hf (Hf–C/As–Hf 137 to 179°). Through its 3 C, Hf2 shares edges with 3 Hf, and corners with 9 Hf (Hf–C–Hf 96 to 179°). That count leaves out Sb.", "The formation energy is relative to hcp Hf, graphite, rhombohedral Sb and black As (not its usual form).", "No lower state came from starting with parallel spins."]}, "run_times": {"relaxation_and_ground_state": ["The learned potential PET-MAD, first guess at the structure, which DFT may not use (8 atoms): 17 s on 4 vCPUs (AMD EPYC).", "r²SCAN single point, 5 runs (8 atoms): from 11 s (98 k-points, spin-polarised) to 34 s (900 k-points) on 4 vCPUs (AMD EPYC), summing to 93 s.", "r²SCAN relaxation (8 atoms, 363 k-points, 5 steps): 18 s on 4 vCPUs (AMD EPYC).", "r²SCAN relaxation (8 atoms, 900 k-points, 5 steps): 15 s on 16 vCPUs (AMD EPYC).", "r²SCAN single point with band energies (8 atoms, 432 k-points, bands at 144 k-points): 30 s on 4 vCPUs (AMD EPYC).", "r²SCAN single point with density of states (8 atoms, 243 k-points, 1,944-point k-mesh for the density of states): 32 s on 4 vCPUs (AMD EPYC).", "r²SCAN+SOC single point with density of states (8 atoms, 243 k-points, 1,944-point k-mesh for the density of states): 29 s on 16 vCPUs (AMD EPYC).", "Together these used 24 vCPU-minutes."]}}